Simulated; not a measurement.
{"formula": "AgMg2InS4", "space_group": "I-42m", "property": "surface energy and band edges", "of": {"face": "(1 1 0)", "terminations": ["AgInS2, with Mg2S2 at 2.05 Å beneath it as cut", "Mg2S2, with AgInS2 at 2.05 Å beneath it as cut"]}, "method": {"name": "r²SCAN on a slab, with HSE06 for the band edges that are marked so", "program": "dft", "known_error": "In our tests on ten faces, ionisation energies were on average 0.4 eV off in HSE06 and 0.8 in r²SCAN, and up to 1.1 and 1.7 too low (MgO), and seven faces' affinities 0.3 and 0.4 eV off on average, and up to 0.9 and 1.2; the surface energy is untested."}, "notes": ["Those differ slightly, which adds to the error of any difference between the runs, and can by itself fail a check.", "The band edges are the crystal's own, and leave out the face's states in the gap, which either side may hold.", "The cut breaks 4.3 Mg–S (2.45 Å), 2.2 Ag–S (2.57 Å) and 2.2 In–S (2.47 Å) bonds per nm², for the two new faces together.", "The slab's two sides differ, so its energy and stress are their means, and any pair of numbers is in the order of the terminations.", "The slab is bare and stoichiometric. A learned potential (PET-OMat) chose its cut and starting positions, from which r²SCAN relaxed it, with its middle held. A reconstruction may have been missed.", "The remaining notes are on the crystal's structure and ground state.", "r²SCAN puts Cu's and Ag's filled d levels too high, so such a compound's gap is typically 0.6 to 1.1 eV too narrow, and can close."], "structure": {"cell": {"a": 5.797, "c": 11.238}, "sites": [["Ag", "2a", 0, 0, 0], ["Mg", "4d", 0, 0.5, 0.25], ["In", "2b", 0, 0, 0.5], ["S", "8i", 0.2429, 0.2429, 0.3698]], "relaxed_in": "r²SCAN", "starting_structure": "a calculated one from the Alexandria database", "slab": {"atoms": 40, "thickness_A": 20.5, "surface_cell": {"a": 6.96, "b": 6.96, "gamma": 107.8}}}, "values": {"mean_surface_energy_J_per_m2": 0.58, "ionisation_energy_eV": [6.43, 6.28], "electron_affinity_eV": [4.21, 4.06], "ionisation_energy_hse06_eV": [6.87, 6.76], "electron_affinity_hse06_eV": [4.05, 3.94], "filled_surface_states_above_valence_top_eV": 0.31, "mean_tensile_surface_stress_averaged_over_directions_N_per_m": 0.1, "outer_atoms_move_out_from_slab_middle_A": [{"Ag": -0.54, "In": -0.47, "S": 0.09}, {"S": {"least": 0.04, "greatest": 0.33}, "Mg": -0.4}]}, "ground_state": {"method": "r²SCAN", "program": "dft", "energy_above_hull_meV_per_atom": 15, "magnetic_order": "none"}, "run_times": {"this_property": ["The learned potential PET-OMat, first guess at the structure, which DFT may not use (8 atoms): 7 s on 4 vCPUs (AMD EPYC).", "The learned potential PET-OMat, screening and relaxations of candidate slabs, 3 runs (at most 128 atoms): from 48 s (1 face) to 4.1 min (13 faces) on 16 vCPUs, summing to 6.2 min.", "r²SCAN single point, 8 runs: from 15 s (40 atoms, 9 k-points, cell with vacuum) to 66 s (64 atoms, 49 k-points, cell with vacuum) on 16 vCPUs (AMD EPYC), summing to 4.8 min.", "r²SCAN single point, 12 runs: from 7 s (8 atoms, 54 k-points) to 64 s (8 atoms, 1,200 k-points) on 4 vCPUs (AMD EPYC), summing to 5.4 min.", "r²SCAN relaxation in a fixed cell, 6 runs (cell with vacuum): from 11 s (24 atoms, 9 k-points, 4 steps) to 52 s (64 atoms, 6 k-points, 5 steps) on 16 vCPUs (AMD EPYC), summing to 2.7 min.", "r²SCAN single point with band energies, 3 runs (cell with vacuum): from 34 s (32 atoms, 16 k-points, bands at 28 k-points) to 87 s (64 atoms, 8 k-points, bands at 18 k-points) on 16 vCPUs (AMD EPYC), summing to 2.7 min.", "r²SCAN single point with band energies (8 atoms, 75 k-points, bands at 1 k-point): 5 s on 4 vCPUs (AMD EPYC).", "HSE06 single point (8 atoms, 75 k-points): 21 s on 16 vCPUs (Intel Xeon).", "HSE06 single point, 4 runs (cell with vacuum): from 2.2 min (24 atoms, 4 k-points) to 35 min (48 atoms, 3 k-points) on 16 vCPUs (AMD EPYC), summing to 56 min.", "r²SCAN relaxation in a fixed cell, 2 runs (4 k-points, cell with vacuum, 7 steps): 2.6 min (48 atoms) and 4.0 min (64 atoms) on 16 vCPUs (AMD EPYC).", "r²SCAN single point, 2 runs (9 k-points, cell with vacuum): 51 s (64 atoms) and 61 s (48 atoms) on 16 vCPUs (AMD EPYC).", "r²SCAN single point (48 atoms, 4 k-points, cell with vacuum): 58 s on 4 vCPUs (AMD EPYC).", "r²SCAN single point with band energies (64 atoms, 9 k-points, bands at 16 k-points, cell with vacuum): 4.5 min on 16 vCPUs (AMD EPYC).", "Together these used 23 vCPU-hours.", "These runs were for 5 cuts of its faces together."]}}